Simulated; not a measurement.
{"reaction": "Ga(OMe)3 + NH3 → Ga(NH2)(OMe)2 + MeOH", "what": "Exchange of OMe in trimethoxogallium with NH3, in the gas", "ligands": {"OMe": "methoxo", "NH2": "amido"}, "about": "Each species is calculated as one uncharged molecule in vacuum, in its lowest form found, whatever its form in a real solid, liquid or vapour. Molecules are chosen to fill series, and some have never been made.", "series": ["Exchange of OMe in M(OMe)3 with NH3, in the gas", "Exchange of X in GaX3 with NH3, in the gas", "Exchange of OMe in Ga(OMe)3 with a co-reactant, in the gas"], "method": {"program": "The DFT code, in Gaussian basis sets, with all electrons and scalar relativity (X2C).", "structures": "Shapes, conformers and spins were searched with the learned potential OrbMol-v2. The lowest few of each spin were then relaxed in PBE0-D3(BJ), which also gave the harmonic vibrations. That used x2c-TZVPPall on C and H, and the energies' basis on other atoms.", "energies": "Single points on those structures, each with a search for lower electronic states, in x2c-TZVPPall (quadruple zeta from K on) with added diffuse functions, and with no counterpoise correction. Open shells are unrestricted, and so is a singlet where that lowers it. Each species has the spin that is lowest in ωB97M-V, which is the main method. ωB97M(2) is a double hybrid.", "CCSD(T)": "On restricted Hartree–Fock orbitals, in x2c-TZVPPall, plus MP2's change on going to x2c-QZVPPall with added diffuse functions. Hf to Hg instead have cc-pwCVTZ-PP and cc-pwCVQZ-PP, with core potentials. The valence is correlated, with any shells just under it, and the rest is frozen. It isn't extrapolated to a complete basis.", "thermal_terms": "An ideal gas at 1 bar, of rigid rotors with PBE0-D3(BJ)'s unscaled harmonic vibrations. The entropy of modes under about 100 cm⁻¹ is damped by Grimme's formula. Only one conformer counts, so entropies and free energies of floppy molecules are rough. All the methods share these terms, and the spin–orbit shift.", "charges_and_bond_orders": "Intrinsic charges and spin populations come from the DFT code's own form of intrinsic atomic orbitals, and bond orders are Wiberg–Mayer indices in similar orbitals.", "spin_orbit_coupling": "Only degenerate radicals' first-order lowering is counted, from their PBE0 orbitals, or for a free atom from the DFT code's built-in PBE atom."}, "check_against_measurements": "This reaction counts as unchecked, as the check had too few cases like it. On 30 measured exchange enthalpies (nearly all the mean, per ligand, of replacing all of a centre's halides, methyls or hydrides with HF or water), ωB97M-V is off by a mean of 5 kJ/mol (11%), and passes the marks that were set beforehand.", "check_of_the_search": "Of 139 random reactions that were searched again, with 2.5 times the effort and other random starts, 0 of 263 species and 2 of 32 saddles came out over 4 kJ/mol lower. The largest fall in a barrier was 41 kJ/mol (13%). The reaction enthalpies moved by a mean of 0.1 kJ/mol (0.04%). That leaves out 1 whose repeat hadn't ended.", "products_less_reactants": {"enthalpy_at_298_K_kJ_per_mol": {"ωB97M-V": 12.3, "PBE0-D3(BJ)": 10.9, "r²SCAN-D4": 16.0, "ωB97M(2)": 15.3, "CCSD(T)": 14.3}, "agreement": "The 5 values agree on its sign. They span 5 kJ/mol, or 42% of ωB97M-V's.", "its_parts_kJ_per_mol": {"ωB97M-V electronic energy": 13.2, "spin–orbit shift": 0.0, "PBE0-D3(BJ) zero-point energy": 1.7, "heating to 298 K": -2.6}, "PBE0-D3(BJ)_entropy_at_298_K_J_per_mol_K": 18, "ωB97M-V_Gibbs_energy_at_1_bar_kJ_per_mol": {"298 K": 7, "500 K": 1, "700 K": -6}, "D3(BJ)_dispersion's_part_of_PBE0's_value_kJ_per_mol": 0.9}, "barrier": {"path": "One step, in the reactant's spin, in which one molecule of the co-reactant binds to the centre, and passes a hydrogen to the leaving ligand's donor atom. No other mechanism was searched, and one may be faster. Any complex of the two reactants isn't calculated here. Where a Lewis acid meets a base such as NH3 or H2O, the barrier from their complex can be higher by 100 kJ/mol or more.", "search": "It's the lowest found in 32 tries with the learned potential OrbMol-v2, refined in PBE0-D3(BJ). Only the potential's own saddle, which lies close by, was followed downhill to both sides.", "check_against_measurements": "This kind of step is unchecked, as the check had no such case. A check on 9 measured activation energies (of β-hydride elimination from alkyls of B, Al and Ga, and of the decay of SiH4, Si2H6 and GeH4) missed its marks, as only 5 gave a saddle in PBE0. With ωB97M-V added for such saddles, 9 of the same cases give one, and ωB97M-V is off by a mean of 10 kJ/mol (6.3%), and most on Si2H6, whose saddle lies under its products. Its changes between like molecules are 83% off, and too few are clear for a verdict.", "notes": ["The saddle lies below the separate reactants, which first bind to each other.", "In enthalpy the saddle lies below the separate products, so parting those takes more than this barrier."], "from_the_separate_reactants_to_the_saddle_without_tunnelling": {"enthalpy_at_298_K_kJ_per_mol": {"ωB97M-V": -25.1, "PBE0-D3(BJ)": -34.1, "r²SCAN-D4": -36.1, "ωB97M(2)": -21.9, "CCSD(T)": -23.8}, "agreement": "The 5 values agree on its sign. They span 14 kJ/mol, or 57% of ωB97M-V's.", "its_parts_kJ_per_mol": {"ωB97M-V electronic energy": -18.4, "spin–orbit shift": 0.0, "PBE0-D3(BJ) zero-point energy": -1.0, "heating to 298 K": -5.8}, "PBE0-D3(BJ)_entropy_at_298_K_J_per_mol_K": -154, "ωB97M-V_Gibbs_energy_at_1_bar_kJ_per_mol": {"298 K": 21, "500 K": 52, "700 K": 82}, "D3(BJ)_dispersion's_part_of_PBE0's_value_kJ_per_mol": -9.6}, "saddle_in_PBE0-D3(BJ)": {"imaginary_wavenumber_cm⁻¹": 1116, "breaking": [{"bond": "N–H", "length_Å": 1.332, "order": 0.41}, {"bond": "Ga–O", "length_Å": 1.987, "order": 0.42}], "forming": [{"bond": "O–H", "length_Å": 1.192, "order": 0.42}, {"bond": "Ga–N", "length_Å": 1.951, "order": 0.6}], "moving_hydrogen's_intrinsic_charge_e": 0.36, "centre's_intrinsic_charge_e": 1.22, "atoms_Å": "Ga 0.000 0.000 0.000; C 1.505 -0.818 -2.180; O 0.857 0.248 -1.540; H 0.799 -1.571 -2.557; H 2.055 -0.427 -3.040; H 2.223 -1.328 -1.525; C -0.206 2.715 0.580; O -0.667 1.414 0.849; H -0.009 2.884 -0.485; H 0.715 2.940 1.131; H -0.969 3.430 0.900; C 1.395 -0.778 2.562; O 1.012 -1.158 1.258; H 2.312 -0.188 2.514; H 1.591 -1.670 3.162; H 0.624 -0.177 3.053; N -1.108 -1.577 0.304; H -0.033 -1.703 1.081; H -1.998 -1.405 0.749; H -1.239 -2.249 -0.439"}}, "rates": {"method": "Transition-state theory for this one path, with no tunnelling or recrossing, for a free precursor molecule in 100 Pa of the co-reactant. It's capped where the step or its reverse would outrun the collisions of hard spheres 5 Å across. Where the two bind by over about 90 kJ/mol, most of the precursor can be held as their complex, and reacts more slowly than this. It's the forward rate alone, in the high-pressure limit, so a small molecule at a reactor's pressure can be far slower, and a surface far faster. The rates aren't checked against measurements, and an error of 10 kJ/mol changes one 8-fold at 300 °C. The methods share their entropies, whose error can be tenfold too, and isn't in the spread.", "200 °C": {"log10_of_the_rate_per_s": {"ωB97M-V": 4.7, "PBE0-D3(BJ)": 5.7, "r²SCAN-D4": 5.9, "ωB97M(2)": 4.4, "CCSD(T)": 4.6}, "spread_across_methods_in_powers_of_ten": 1.6, "in_ωB97M-V": {"set_by": "the saddle", "ΔH_kJ_per_mol": -25, "log10_of_the_prefactor_of_exp(−ΔH/RT)_per_s": 2.0}}, "300 °C": {"log10_of_the_rate_per_s": {"ωB97M-V": 4.3, "PBE0-D3(BJ)": 5.2, "r²SCAN-D4": 5.3, "ωB97M(2)": 4.0, "CCSD(T)": 4.2}, "spread_across_methods_in_powers_of_ten": 1.3, "in_ωB97M-V": {"set_by": "the saddle", "ΔH_kJ_per_mol": -24, "log10_of_the_prefactor_of_exp(−ΔH/RT)_per_s": 2.1}}, "400 °C": {"log10_of_the_rate_per_s": {"ωB97M-V": 4.1, "PBE0-D3(BJ)": 4.8, "r²SCAN-D4": 4.9, "ωB97M(2)": 3.8, "CCSD(T)": 4.0}, "spread_across_methods_in_powers_of_ten": 1.1, "in_ωB97M-V": {"set_by": "the saddle", "ΔH_kJ_per_mol": -23, "log10_of_the_prefactor_of_exp(−ΔH/RT)_per_s": 2.3}}}, "species": [{"species": "Ga(OMe)3", "name": "trimethoxogallium", "formula": "C3H9GaO3", "spin": "singlet", "starts_relaxed": {"by the learned potential": 32, "by DFT, until clearly higher": 1}, "in_PBE0-D3(BJ)": {"bonds_to_the_centre": [{"ligand": "OMe", "count": 3, "distances_Å": {"Ga–O": 1.76}, "bond_order": 0.84, "relaxed_force_constant_N_per_m": 395, "ligand's_intrinsic_charge_e": -0.42}], "angles_degrees": {"O–Ga–O": [120]}, "centre's_charge_e": {"intrinsic": 1.27, "Bader": 1.88}, "dipole_moment_D": 0.0, "highest_filled_level_eV": -7.85, "orbital_gap_eV": 6.95, "zero_point_energy_kJ_per_mol": 328.5, "entropy_at_298_K_J_per_mol_K": 441, "strongest_harmonic_infrared_bands_[cm⁻¹,km/mol]": [[665, 191], [1113, 666], [1209, 51], [3013, 252], [3086, 185]], "atoms_Å": "Ga 0.000 0.000 0.000; C 0.867 -0.958 -2.456; O 0.198 0.064 -1.748; H 0.190 -1.392 -3.197; H 1.725 -0.533 -2.985; H 1.229 -1.764 -1.810; C -1.374 2.407 0.144; O -0.844 1.298 0.838; H -1.217 2.353 -0.938; H -0.907 3.326 0.512; H -2.450 2.473 0.330; C 0.507 -1.449 2.313; O 0.644 -1.363 0.910; H 1.498 -1.490 2.774; H -0.028 -2.367 2.570; H -0.036 -0.603 2.745"}}, {"species": "NH3", "name": "ammonia", "formula": "H3N", "smiles": "N", "spin": "singlet"}, {"species": "Ga(NH2)(OMe)2", "name": "amidodimethoxogallium", "formula": "C2H8GaNO2", "spin": "singlet", "starts_relaxed": {"by the learned potential": 32, "by DFT, until clearly higher": 2}, "in_PBE0-D3(BJ)": {"bonds_to_the_centre": [{"ligand": "NH2", "count": 1, "distances_Å": {"Ga–N": 1.8}, "bond_order": 0.99, "relaxed_force_constant_N_per_m": 319, "ligand's_intrinsic_charge_e": -0.32}, {"ligand": "OMe", "count": 1, "distances_Å": {"Ga–O": 1.775}, "bond_order": 0.8, "relaxed_force_constant_N_per_m": 366, "ligand's_intrinsic_charge_e": -0.45}, {"ligand": "OMe", "count": 1, "distances_Å": {"Ga–O": 1.762}, "bond_order": 0.85, "relaxed_force_constant_N_per_m": 396, "ligand's_intrinsic_charge_e": -0.43}], "angles_degrees": {"N–Ga–O": [121, 123], "O–Ga–O": [116]}, "centre's_charge_e": {"intrinsic": 1.2, "Bader": 1.81}, "dipole_moment_D": 1.8, "highest_filled_level_eV": -7.5, "orbital_gap_eV": 6.71, "zero_point_energy_kJ_per_mol": 285.6, "entropy_at_298_K_J_per_mol_K": 414, "strongest_harmonic_infrared_bands_[cm⁻¹,km/mol]": [[650, 88], [1120, 314], [1133, 104], [2991, 93], [3011, 86]], "atoms_Å": "Ga 0.000 0.000 0.000; N 0.712 -0.241 -1.635; H 1.336 -1.014 -1.794; H 0.965 0.552 -2.200; C -0.902 2.605 -0.357; O -0.821 1.493 0.498; H -1.397 2.369 -1.307; H 0.083 3.030 -0.585; H -1.490 3.381 0.140; C -0.639 -1.183 2.429; O -0.013 -1.315 1.172; H 0.102 -1.310 3.225; H -1.396 -1.965 2.543; H -1.125 -0.213 2.567"}}, {"species": "MeOH", "name": "methanol", "formula": "CH4O", "smiles": "CO", "spin": "singlet"}], "run_times": ["search over shapes, conformers and spins, with the learned potential OrbMol-v2, 4 runs (4 to 16 atoms): 11 to 97 s each on 4 vCPUs (AMD EPYC).", "PBE0-D3(BJ) relaxations and vibrations, in the DFT code, 2 runs (14 to 16 atoms): 135 to 138 s each on 8 vCPUs (AMD EPYC).", "single points in four functionals, with PBE0's charges and bond orders, in the DFT code, 3 runs (14 to 20 atoms): 70 to 103 s each on 8 vCPUs (AMD EPYC).", "PBE0-D3(BJ) relaxations and vibrations, in the DFT code, 2 runs (4 to 6 atoms): 7 to 16 s each on 4 vCPUs (AMD EPYC).", "single points in four functionals, with PBE0's charges and bond orders, in the DFT code, 2 runs (4 to 6 atoms): 15 to 20 s each on 4 vCPUs (AMD EPYC).", "CCSD(T) in a triple-zeta basis, and MP2 in a quadruple-zeta one, in the DFT code, 3 runs (14 to 20 atoms): 83 to 572 s each on 16 vCPUs (AMD EPYC).", "CCSD(T) in a triple-zeta basis, and MP2 in a quadruple-zeta one, in the DFT code, 2 runs (4 to 6 atoms): 3 to 5 s each on 4 vCPUs (AMD EPYC).", "search for the saddle point, with the learned potential OrbMol-v2 (20 atoms): 386 s on 4 vCPUs (AMD EPYC).", "PBE0-D3(BJ) saddle search and vibrations, in the DFT code (20 atoms): 140 s on 8 vCPUs (AMD EPYC)."]}